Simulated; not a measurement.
{"formula": "Ba3Al2N4", "space_group": "C2/c", "property": "spin–orbit splittings at the band edges", "method": {"name": "r²SCAN with spin–orbit coupling", "program": "dft", "known_error": "In our tests on 11 semiconductors with no atom heavier than tellurium, r²SCAN's split-off energies were typically 5% under the measured ones (in Carrier and Wei, arXiv:cond-mat/0403409), while its gaps are usually too narrow, and its spin splittings have had only one test against measurement (Sakano et al., arXiv:1205.3005)."}, "notes": ["The bands, and so the gap, were made self-consistent with spin–orbit coupling, with no atom moved.", "The crystal has an inversion, which with time reversal keeps every level twofold, so no band's spins are split.", "Coordinates of k are in the reciprocal axes of the conventional cell.", "The remaining notes are on the crystal's structure and ground state.", "The gap in r²SCAN is typically 20 to 30% too narrow, by our tests."], "caution": "The crystal's structure or ground state is in some doubt; see the notes after the results.", "values": {"r²SCAN_gap_without_the_coupling_eV": 1.64, "r²SCAN_gap_with_the_coupling_eV": 1.63, "valence_top_at": "near k = (0.32, 0, 0.44)", "conduction_bottom_at": "Γ", "valence_spin_splitting_meV": 0, "valence_spin_splitting_coefficient_α_eV_Å": 0, "conduction_spin_splitting_meV": 0, "conduction_spin_splitting_coefficient_α_eV_Å": 0}, "structure": {"cell": {"a": 11.891, "b": 8.98, "c": 5.905, "beta": 93.45}, "sites": [["Ba", "4e", 0, 0.1007, 0.25], ["Ba", "8f", 0.1244, 0.3622, 0.5726], ["Al", "8f", 0.2138, 0.1181, 0.9362], ["N", "8f", 0.1352, 0.2977, 0.0196], ["N", "8f", 0.1871, 0.0514, 0.629]], "relaxed_in": "r²SCAN", "starting_structure": "a guess, made by putting other elements into a known structure and scaling its cell"}, "ground_state": {"method": "r²SCAN", "program": "dft", "energy_above_hull_meV_per_atom": 91, "magnetic_order": "none"}, "notes_on_the_results": {"notes": ["Without the coupling, neither edge is a threefold level that lies clear of the other bands, so no split-off energy is given.", "The remaining notes are on the crystal's structure and ground state.", "The crystal's relaxation moved far from the starting structure.", "The crystal lies 91 meV per atom above another structure of this formula, one from the Materials Project in space group Pnna."]}, "run_times": {"this_property": ["r²SCAN+SOC single point with band energies (18 atoms, 30 k-points, with a search for the band edges over many further k-points): 16 s on 16 vCPUs (AMD EPYC)."]}}